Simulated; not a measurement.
{"property": "binding of a point defect to a dislocation", "host": "SiC", "host_structure": "4H", "dislocation": "basal 90° Shockley partial", "burgers_vector": "1/3⟨1-100⟩, 1.78 Å long", "line": "⟨11-20⟩", "glide_plane": "(0001)", "core": "Si core", "form": "glide set, with the single-period reconstruction, which in r²SCAN lies 0.08 eV/Å above the lowest form found", "defect": "Sc in place of Si", "series": ["Substitutes for Si, and its vacancy, at the basal 90° Shockley partial (Si core; single period) in 4H-SiC, by defect", "Sc in place of Si at the dislocations of 4H-SiC, by dislocation"], "definition": "The defect's energy in the perfect crystal less that at its best place found at the core, each over the same cell without it, so that a positive value means attraction. The defect is defined by the atoms added and removed, and may take any shape. The main value has the Fermi level at the middle of each method's own gap, and on each side the charge that HSE06 makes stable there, among those found. The cores' own bands keep their filling.", "cell": "A periodic cell of 896 atoms, 12.3 Å long along the line, has two straight dislocations of opposite sign, joined by a ribbon of single Shockley stacking fault. Each lies 19 Å from the nearest other, and the cell was strained to cancel its mean stress, except along the line. The two cores are chemically unlike. One dislocation takes the defect.", "method": "Plane-wave PAW DFT in our DFT code, at 0 K, with no vibrations or spin–orbit coupling. Every run has a cutoff of 330 eV (the middle of its fade, and below the program's default for many elements) and Gaussian smearing of 0.01 eV. r²SCAN relaxed the structures, at its own lattice. The values in HSE06 and a dielectric-dependent r²SCAN hybrid (15.1% exact exchange, which is 1/ε∞ in r²SCAN) are single points on those. Each supercell's energy follows our DFT code's search for lower electronic states, magnetic ones included. The reference is a perfect supercell of 896 atoms with the same length along the line. Forces are under 0.02 eV/Å, at the k-point (¼, ¼, ¼). Charged cells have Kumagai and Oba's correction, with r²SCAN's static permittivity (a mean of 10.0), and the two cells are aligned by the potential at the atoms farthest from the cores. A charge counts only where our own test finds its carriers bound to the defect, and not spread through the cell or along a core. A carrier that only a hybrid's own relaxation would trap is missed.", "search": "At the core the learned potential PET-MAD made 57 relaxations, from unlike sites and from random leaps. At each charge of the main search another learned potential relaxed 36 starts. DFT relaxed 31 structures: the lowest of those and some sites picked for their strain or bonding, and at other charges its own lowest and some with a bond opened. The perfect crystal was searched likewise, with 6 in DFT.", "known_errors": "This kind of calculation missed its small check against measurements. In Si, r²SCAN binds neutral O 44% and neutral B 90% more strongly than measured, and neutral Au 53% more weakly, though measurements average over sites. A weaker check of sites, mostly against images of nitride alloys, passed with 9 of 10: in eight cases in GaN, AlN and diamond (four from one experiment) r²SCAN puts the solute on the observed side of the core, as its size alone would, and in GaN it picks the dislocation that gathers more Al, but not the one that gathers more Mg. Binding energies in other hosts, and the charge levels, are unchecked. In 15 repeats, a cell with 1.8 times the atoms changed r²SCAN's binding by 0.025 eV (3%) on average, and by up to 0.08 eV (20%) for a charged dopant in GaAs. In 5, a longer line changed it by 0.016 eV (1%) on average. In 29 random cases, two searches from different seeds, one twice as wide and neither with exchanges of atoms, gave main values within 0.05 eV in 25. For a vacancy and an interstitial in SiC they differed by 0.6 and 0.7 eV (19 and 66%). In 6 cases the energy at some charge differed by over 0.1 eV, so the other charges and the levels are less sure. On 67 bindings in 14 semiconductors, r²SCAN in VASP differed by 0.024 eV (2%) on average, and at most by 0.18 eV (43%), for Cu in InP. That leaves out five in which VASP ended in another spin state, and those in which it gave no value. In 58 tests of r²SCAN, PBEsol and RPBE on small cells, these settings gave forces within 0.5% of those at 600 eV with the default cores.", "doubts": ["Some of these results are doubtful; see the notes after them."], "charge": {"at_the_core": 0, "in_the_perfect_crystal": -1}, "binding_energy_eV": {"r²SCAN": 1.71, "HSE06": 1.74, "dielectric-dependent r²SCAN hybrid": 1.75}, "by_charge": {"+3": {"r²SCAN at the core": "4 C at 2.11–2.55 Å, 0.0 μB, but not stable while the clean core is neutral, so the core itself may hold these carriers", "r²SCAN in the perfect crystal": "not calculated"}, "+2": {"r²SCAN at the core": "4 C at 2.11–2.56 Å, 1.0 μB, but not stable while the clean core is neutral, so the core itself may hold these carriers", "r²SCAN in the perfect crystal": "not calculated"}, "+1": {"r²SCAN at the core": "4 C at 2.11–2.57 Å, 0.0 μB", "r²SCAN in the perfect crystal": "leaves holes in a band"}, "0": {"r²SCAN at the core": "4 C + 1 Si at 2.15–2.62 Å, 1.0 μB", "r²SCAN in the perfect crystal": "4 C at 2.10–2.15 Å, 1.0 μB", "binding_eV": {"r²SCAN": 2.78, "HSE06": 2.94}}, "−1": {"r²SCAN at the core": "4 C + 1 Si at 2.13–2.65 Å, 0.0 μB", "r²SCAN in the perfect crystal": "4 C at 2.11–2.14 Å, 0.0 μB", "binding_eV": {"r²SCAN": 1.42, "HSE06": 1.39}}}, "charge_levels": {"about": "Transitions between the charges that count, in eV above the perfect crystal's valence edge, so with no shallow, hydrogen-like ones. HSE06 has only the charges that r²SCAN makes stable, or nearly so, in or near its gap, at the core or in the crystal. The core's are given only within the window in which the clean core stays neutral, as judged by the clean array's bands and by opening a bond to trap two carriers.", "r²SCAN": {"crystal's_gap": 2.61, "in_the_perfect_crystal": {"0/−1": 0.23}, "window": [0.51, 2.07], "at_the_core": {"+1/0": 1.1, "0/−1": 1.59}, "binding_eV_with_the_Fermi_level_at_the_window's_ends": [3.09, 1.42]}, "HSE06": {"crystal's_gap": 3.14, "in_the_perfect_crystal": {"0/−1": 0.38}, "window": [0.76, 2.61], "at_the_core": {"+1/0": 1.46, "0/−1": 1.93}, "binding_eV_with_the_Fermi_level_at_the_window's_ends": [3.25, 1.39]}}, "structures_in_r²SCAN": {"about": "Of the main states. Atoms are given in Å from the guest, with z along the line, and at the core y normal to (0001). The crystal's nearest neighbours are 1.89 Å apart. A Löwdin charge depends on its basis, and suits only a comparison of the two places.", "clean_core": {"period_ang": 3.08, "in_6.16_ang_of_line": {"rings_of_3_4_5_or_7_atoms": {"5": 2, "7": 6}, "atoms_without_their_four_usual_neighbours": {"Si bonded to 3 C and 1 Si": 4}}, "shortest_and_longest_bonds_ang": {"Si–C": [1.84, 2.02], "Si–Si": [2.39, 2.39]}, "least_and_greatest_bond_angle_deg": [95, 134]}, "at_the_core": {"ang_from_the_core's_middle": 0.9, "side": "the extra half-plane's (compressed)", "clean_site's_Voronoi_volume_percent_over_the_crystal's": 10.5, "clean_site's_neighbours": {"C": 3, "Si": 1}, "electron's_potential_energy_at_the_clean_site_over_the_far_atoms'_eV": 0.27, "nearest_atoms": "4 C + 1 Si at 2.15–2.62 Å", "ang_off_its_site": 0.51, "host_atoms_that_moved_over_0.3_bonds": 2, "Lowdin_charge_e": 0.97, "moment_added_to_the_cell_muB": 1.0, "guest's_Hirshfeld_moment_muB": 0.07, "atoms": ["Sc 0.00 0.00 0.00", "C 1.19 -0.56 1.70", "C 1.03 -0.49 -1.83", "C 0.44 2.15 0.00", "C -2.58 -0.42 0.11", "Si -2.09 0.33 -1.55", "Si -2.00 0.36 1.76", "C -0.36 -2.79 0.00", "Si 0.18 0.33 2.86", "Si 0.67 -2.30 -1.62", "Si 0.69 -2.34 1.60", "Si -0.36 2.73 -1.54", "Si -0.37 2.78 1.52", "Si 2.79 0.16 -1.57", "Si 2.87 0.16 1.56", "Si -2.30 -2.33 0.05", "Si 0.27 0.28 -3.35", "C -2.13 2.16 -1.52"]}, "in_the_perfect_crystal": {"nearest_atoms": "4 C at 2.11–2.14 Å", "ang_off_its_site": 0.08, "host_atoms_that_moved_over_0.3_bonds": 0, "Lowdin_charge_e": 1.06, "moment_added_to_the_cell_muB": 0.0, "charge_correction_eV": 0.06, "atoms": ["Sc 0.00 0.00 0.00", "C 1.02 -0.63 1.74", "C 1.02 -0.63 -1.74", "C -2.02 -0.63 0.00", "C 0.01 2.14 0.00", "C 0.00 -3.03 0.00", "Si -1.82 -2.45 0.00", "Si 0.92 -2.45 1.58", "Si 0.92 -2.44 -1.58", "Si 0.02 0.07 3.10", "Si 0.02 0.07 -3.10", "Si -2.70 0.07 1.54", "Si -2.70 0.07 -1.54", "Si 2.70 0.07 1.57", "Si 2.70 0.07 -1.57", "Si -0.88 2.62 1.53", "Si -0.88 2.62 -1.53", "Si 1.78 2.62 0.00"]}}, "notes_on_the_results": {"doubts": ["With the guest replaced by Si again, the dislocation relaxed up to 0.33 eV below the clean cell in r²SCAN. In every method such a fall is taken off the binding of each state whose core has changed in that way, which for the main one is 0.33 eV in r²SCAN, 0.34 eV in HSE06 and 0.36 eV in the dielectric-dependent r²SCAN hybrid. A state that is only about halfway there is unsure by the whole fall, and a level includes any difference between its two charges' falls.", "Atoms over two bonds from the defect moved by up to 1.3 Å, so the core has shifted or been rebuilt, and the value holds for one defect in each 12 Å of line."]}, "run_times": ["r²SCAN relaxation of the host alone in the dipole's cell, with a search for lower electronic states, in our DFT code (896 atoms): 529 s on 32 vCPUs (AMD EPYC).", "a search of a defect's sites and shapes, with the learned potential PET-MAD, 2 runs (896 atoms): 211 to 287 s each on 16 vCPUs (AMD EPYC, Intel Xeon).", "r²SCAN relaxation of the defect in the dipole's cell, with a search for lower electronic states, in our DFT code, 31 runs (896 atoms): 50 to 133 s each on one H100.", "relaxations with a learned potential, and not DFT, 8 runs (896 atoms): 9 to 17 s each on one shared H100.", "r²SCAN relaxation of the host after the guest has left, in the dipole's cell, with a search for lower electronic states, in our DFT code, 5 runs (896 atoms): 34 to 36 s each on one H100.", "HSE06 single point of the defect in the dipole's cell, with a search for lower electronic states, in our DFT code, 5 runs (896 atoms): 75 to 131 s each on one H100.", "HSE06 single point of the host alone in the dipole's cell, with a search for lower electronic states, in our DFT code (896 atoms): 61 s on one H200.", "HSE06 single point of the host after the guest has left, in the dipole's cell, with a search for lower electronic states, in our DFT code (896 atoms): 64 s on one H100.", "r²SCAN relaxation of carriers that the clean core traps, in the dipole's cell, with a search for lower electronic states, in our DFT code, 2 runs (896 atoms): 951 to 1,239 s each on 32 vCPUs (AMD EPYC).", "HSE06 single point of carriers that the clean core traps, in the dipole's cell, with a search for lower electronic states, in our DFT code (896 atoms): 58 s on one H100.", "dielectric-dependent r²SCAN hybrid single point of the defect in the dipole's cell, with a search for lower electronic states, in our DFT code (896 atoms): 101 s on one H100.", "dielectric-dependent r²SCAN hybrid single point of the host alone in the dipole's cell, with a search for lower electronic states, in our DFT code (896 atoms): 83 s on one H100.", "dielectric-dependent r²SCAN hybrid single point of the host after the guest has left, in the dipole's cell, with a search for lower electronic states, in our DFT code (896 atoms): 88 s on one H100.", "r²SCAN relaxation of the host alone in the perfect supercell, with a search for lower electronic states, in our DFT code (896 atoms): 455 s on 32 vCPUs (AMD EPYC).", "r²SCAN relaxation of the defect in the perfect supercell, with a search for lower electronic states, in our DFT code, 6 runs (896 atoms): 39 to 227 s each on one H100.", "HSE06 single point of the defect in the perfect supercell, with a search for lower electronic states, in our DFT code, 2 runs (896 atoms): 65 to 111 s each on one H100.", "HSE06 single point of the host alone in the perfect supercell, with a search for lower electronic states, in our DFT code (896 atoms): 61 s on one H200.", "dielectric-dependent r²SCAN hybrid single point of the defect in the perfect supercell, with a search for lower electronic states, in our DFT code (896 atoms): 91 s on one H100.", "dielectric-dependent r²SCAN hybrid single point of the host alone in the perfect supercell, with a search for lower electronic states, in our DFT code (896 atoms): 88 s on one H100."]}